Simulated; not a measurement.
{"formula": "Rh3VS4", "space_group": "P-43m", "property": "lattice thermal conductivity", "of": {"temperature_K": 600}, "method": {"name": "the phonons' Boltzmann equation with three-phonon, four-phonon and isotope scattering but none by electrons, and wave-like tunnelling between branches, on forces from r²SCAN", "program": "The DFT code, phono3py 4.13 and FourPhonon 1.3, with our own scripts for the force constants", "known_error": "In our test on six metals, against the lattice's part in published calculations that have the electrons' scattering, three came within 15% and three were about 2 to 4 times too high, and four carbides and nitrides that we checked for their high values were 4 to 9 times too high."}, "notes": ["The crystal is taken as perfectly ordered, and any mixing of its elements on one kind of site, as in a solid solution, would usually lower the conductivity, and greatly if their masses differ widely.", "The conductivity is a mean over directions, for the perfect lattice as it is at 0 K, whether or not that survives to this temperature.", "The force constants were fitted to the forces in 78 randomly displaced supercells, without the long-range forces of Born charges, which need a gap.", "In r²SCAN the crystal has no gap, or one of under 0.1 eV. Heat that electrons carry, which is most of a good metal's, is left out, and so is their scattering of phonons. In our test, InAs, InSb and black phosphorus, whose calculated gaps are under 0.1 eV, came within 13% of their measured conductivities. Cu, TiC and θ-TaN came within 15% of the lattice's part in published calculations that have that scattering, but W was 4 times as high. Al was about 2 to 3.5 times as high as published even without it. TiN, HfN, TaC and NbC, which were checked for their high values, were 4 to 9 times as high as published lattice parts.", "The strongest bonds set the cubic forces' share, which says little of a loosely held atom.", "The carriers' medians are weighted by the heat that each mode carries, and that of the free path needn't be the product of the other two. These medians follow whichever modes still carry the heat, so more scattering can raise them.", "Branches are counted from the lowest at each wavevector.", "The phonons' mesh has 1,331 wavevectors, and a listed mode's share of the heat is that of all its equivalent wavevectors together. The modes nearest Γ also stand for the longer waves that the mesh misses, so their shares, and those of the lowest frequencies, depend on the mesh. The four-phonon rates are sampled at random, so the lifetime and share of a mode that is scattered mostly that way can be far off.", "Tunnelling between branches is in the conductivity, and is left out of the shares of the heat and of the medians.", "The heat capacity and the diffusivity too are the vibrations' alone.", "The supercells' electrons are smeared by 0.2 eV, which weakens any anomaly that comes from the Fermi surface.", "Wavevectors q are in the reciprocal axes of the conventional cell."], "caution": "Some of these results are doubtful; see the notes after them.", "structure": {"cell": {"a": 5.461}, "sites": [["Rh", "3c", 0, 0.5, 0.5], ["V", "1b", 0.5, 0.5, 0.5], ["S", "4e", 0.2661, 0.2661, 0.2661]], "relaxed_in": "r²SCAN", "starting_structure": "a calculated one from the Alexandria database"}, "values": {"conductivity_W_per_m_K": 1.2, "isotopically_pure_conductivity_W_per_m_K": 1.2, "conductivity_in_100_nm_grains_W_per_m_K": 0.98, "frequency_below_which_heat_is_carried_in_100_nm_grains_cm-1": {"50%": 41, "90%": 141}, "percent_of_heat_by_the_lowest_three_branches_in_100_nm_grains": 63, "lattice_thermal_diffusivity_mm2_per_s": 0.59, "isochoric_heat_capacity_MJ_per_m3_K": 1.97, "heat_carriers": {"median_free_path_nm": 9.5, "median_speed_km_per_s": 2.7, "median_lifetime_ps": 3.2, "percent_of_heat_capacity_that_carries_half_the_heat": 0.82}, "frequency_below_which_heat_is_carried_cm-1": {"50%": 32, "90%": 131}, "percent_of_heat_by_frequency_cm-1": {"0 to 40": 57, "40 to 60": 16, "60 to 80": 13, "80 to 100": 4, "100 to 120": 0, "120 to 140": 2, "140 to 160": 2, "160 to 180": 2, "over 180": 4}, "percent_of_heat_by_branch": {"1": 16, "2": 23, "3": 29, "4": 7, "5": 7, "6": 7, "7 to 24": 10}, "modes_that_carry_the_most_heat": [{"branch": 3, "at": "q = (1/11, 0, 0)", "equivalent_wavevectors": 6, "frequency_cm-1": 26, "speed_km_per_s": 4.7, "lifetime_ps": 26, "percent_of_heat": 12.0}, {"branch": 3, "at": "q = (1/11, 1/11, 0)", "equivalent_wavevectors": 12, "frequency_cm-1": 30, "speed_km_per_s": 3.8, "lifetime_ps": 13, "percent_of_heat": 6.9}, {"branch": 2, "at": "q = (2/11, 1/11, 0)", "equivalent_wavevectors": 24, "frequency_cm-1": 25, "speed_km_per_s": 3.7, "lifetime_ps": 6.7, "percent_of_heat": 5.2}, {"branch": 2, "at": "q = (1/11, 1/11, 0)", "equivalent_wavevectors": 12, "frequency_cm-1": 22, "speed_km_per_s": 2.7, "lifetime_ps": 16, "percent_of_heat": 4.3}, {"branch": 3, "at": "q = (2/11, 1/11, 0)", "equivalent_wavevectors": 24, "frequency_cm-1": 52, "speed_km_per_s": 4.0, "lifetime_ps": 3.2, "percent_of_heat": 2.9}, {"branch": 2, "at": "q = (2/11, 1/11, 1/11)", "equivalent_wavevectors": 24, "frequency_cm-1": 28, "speed_km_per_s": 2.8, "lifetime_ps": 6.7, "percent_of_heat": 2.9}, {"branch": 1, "at": "q = (3/11, 2/11, 1/11)", "equivalent_wavevectors": 48, "frequency_cm-1": 30, "speed_km_per_s": 2.8, "lifetime_ps": 3.3, "percent_of_heat": 2.6}, {"branch": 1, "at": "q = (2/11, 2/11, 1/11)", "equivalent_wavevectors": 24, "frequency_cm-1": 27, "speed_km_per_s": 3.2, "lifetime_ps": 4.6, "percent_of_heat": 2.5}], "heat_capacity_weighted_anharmonic_linewidth_percent_of_frequency": 5.9, "that_linewidth_without_four_phonon_scattering_percent": 3.4, "cubic_forces_at_classical_thermal_displacements_percent_of_harmonic": 27, "four_phonon_percent_of_heat_carrying_phonons_scattering": 24, "tunnelling_percent_of_conductivity": 15}, "ground_state": {"method": "r²SCAN", "program": "dft", "energy_above_hull_meV_per_atom": 148, "magnetic_order": "none"}, "notes_on_the_results": {"notes": ["The conductivity would be 33% higher without four-phonon scattering, and 2% lower in the relaxation-time approximation.", "Our own correction for the longest sound waves, which phono3py's mesh samples poorly, gives 9% of the conductivity.", "The grains' walls are taken to scatter every phonon. The conductivity in grains includes 0.17 W/(m K) of tunnelling, which was calculated again with the walls' scattering added to the modes' widths.", "Tunnelling isn't calculated again for the mean values without four-phonon scattering and with one isotope of each element, but is held at 0.17 W/(m K).", "By the fitted force constants, the lowest optical mode at Γ is 62 cm⁻¹, with 81% of its kinetic energy on Rh and 19% on S; and the lowest mode of the waves that double the cell, at X, is 31 cm⁻¹, moving the atoms mostly across the wavevector, with 64% of its kinetic energy on Rh, 25% on S and 10% on V. Under 40 cm⁻¹ the fit can be off by tens of cm⁻¹, and can hide a weak instability. A mode can be low because its atoms are heavy, so these shares needn't show which atom is held most loosely.", "At 600 K its phonons are strongly damped. Heat then also shifts their frequencies, which is left out, and can change the value by a third or more.", "A separate calculation of its harmonic spectrum, by frozen waves, found no imaginary mode at its own wavevectors."]}, "run_times": {"this_property": ["Drawing of randomly displaced supercells: 1 s on 4 vCPUs (AMD EPYC).", "r²SCAN single point, 82 runs: from 13 s (24 atoms, 48 k-points) to 61 s (40 atoms, 60 k-points) on 16 vCPUs, summing to 29 min.", "phono3py and FourPhonon, phonon Boltzmann transport with three-phonon scattering and randomly sampled four-phonon processes, after a fit of force constants to given forces (8 atoms, 1,331 three-phonon q-points): 59 s on 16 vCPUs (AMD EPYC).", "Together these used 8.0 vCPU-hours."]}}